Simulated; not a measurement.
{"formula": "Mn6Si2B", "space_group": "P-62m", "property": "electric field gradients and quadrupole couplings", "method": {"name": "r²SCAN", "program": "dft", "known_error": "In our tests on 74 crystals, none a known magnet or with a U, 83 quadrupole couplings lay typically 10% from the measured ones, but small ones can be far off, and in four salts with nearly degenerate d orbitals Fe's Mössbauer splittings were mostly 1.6 to 3 times too large."}, "notes": ["The gradients are for atoms at rest. Vzz is the tensor's principal value of largest size. A coupling is the size of eQVzz/h, for the isotope's tabulated quadrupole moment Q (Stone, IAEA, INDC(NDS)-0833, 2021). A site's number counts its element's sites in the structure's order.", "The gradients are those of the magnetic state, whose order, uneven filling of the orbitals or slight distortion can give a site a gradient or an asymmetry that the structure's symmetry forbids. Where it makes a site's atoms differ, the largest is given. An NQR line leaves out the hyperfine field of that order, which would split it.", "The remaining notes are on the crystal's structure and ground state.", "r²SCAN can give a metal moments that are too large, or that the real one lacks, and can choose the wrong order.", "r²SCAN's large moments on Mn made several metals' volumes over 5% too large in our tests."], "caution": "Some of these results are doubtful; see the notes after them.", "values": {"sites": {"Mn1": {"Vzz_1e21_V_per_m2": -1.01, "asymmetry": 0.17, "isotope": "55Mn", "quadrupole_coupling_size_MHz": 8.04, "highest_NQR_line_MHz": 2.4}, "Mn2": {"Vzz_1e21_V_per_m2": 2.74, "asymmetry": 0.06, "isotope": "55Mn", "quadrupole_coupling_size_MHz": 21.9, "highest_NQR_line_MHz": 6.56}, "Si": {"Vzz_1e21_V_per_m2": 3.25, "asymmetry": 0.0}, "B": {"Vzz_1e21_V_per_m2": -0.53, "asymmetry": 0.0, "Vzz_axis": "along c", "isotope": "11B", "quadrupole_coupling_size_MHz": 0.515, "highest_NQR_line_MHz": 0.258}}}, "structure": {"cell": {"a": 6.371, "c": 3.061}, "sites": [["Mn", "3f", 0.2411, 0, 0], ["Mn", "3g", 0.6031, 0, 0.5], ["Si", "2c", "1/3", "2/3", 0], ["B", "1b", 0, 0, 0.5]], "relaxed_in": "r²SCAN", "starting_structure": "a calculated one from the Alexandria database"}, "ground_state": {"method": "r²SCAN", "program": "dft", "energy_above_hull_meV_per_atom": 38, "magnetic_order": "ferromagnetic"}, "notes_on_the_results": {"notes": ["By Löwdin's projections, B's p orbital along the axis of Vzz holds 0.99 electrons, and the two across it 1.00 each on average. These counts move charge from anions to cations, so they compare only between sites with like neighbours, and to about 0.03 electron. In our tests an imbalance of under 0.2 electron followed the gradient poorly.", "At Mn1, Mn2 and Si, a coarser mesh of k-points may change the gradient by up to a quarter, or by 0.04 × 10²¹ V/m² where it is small."]}, "run_times": {"this_property": ["r²SCAN single point with electric field gradients, 2 runs (9 atoms, spin-polarised): 43 s (2,100 k-points) and 84 s (4,563 k-points) on 16 vCPUs (AMD EPYC).", "r²SCAN single point (9 atoms, 1,024 k-points, spin-polarised): 1.8 min on 4 vCPUs (AMD EPYC).", "Together these used 41 vCPU-minutes."]}}